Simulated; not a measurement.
{"formula": "NdFe2Si2", "space_group": "I4/mmm", "property": "surface energy and work function", "of": {"face": "(1 0 1)", "termination": "half a plane of Nd, with Fe at 0.93 Å beneath it as cut"}, "method": {"name": "r²SCAN on a slab", "program": "our DFT code", "known_error": "In our r²SCAN tests on four faces of Fe and Ni, work functions were 0.25 to 1.0 eV too low, and Fe's mean surface energy matched measurement; other magnets' are untested."}, "notes": ["The slab was started in the crystal's magnetic order, and no other was tried at the face.", "The surface stress is rough: in our test on one face of a metal, it went from 0.8 to 1.9 N/m with the mesh and the thickness.", "The moments are sizes, for each element's outermost atoms, however deep those lie. Each is within a sphere whose radius is about 0.4 of its atom's shortest bond, so a change in that bond at the face changes the value by that alone.", "The cut leaves half of one plane on each side, and a face that ends in a whole plane can have very different values.", "The cut breaks 18.0 Nd–Fe (3.29 Å), 18.0 Nd–Si (3.06 Å), 9.0 Fe–Fe (2.80 Å) and 9.0 Fe–Si (2.42 Å) bonds per nm², for the two new faces together.", "The slab is bare and stoichiometric. A learned potential (PET-OMat) chose its cut and starting positions, from which r²SCAN relaxed it. A reconstruction may have been missed, and no other thickness was tried.", "The remaining notes are on the crystal's structure and ground state.", "Nd is calculated as trivalent, with its 4f electrons held in the core, so their moment and levels are left out. Its PAW file is pslibrary's, regenerated with an added f projector that was set by agreement with VASP.", "r²SCAN can give a metal moments that are too large, or that the real one lacks, and can choose the wrong order."], "structure": {"cell": {"a": 3.958, "c": 10.526}, "sites": [["Nd", "2a", 0, 0, 0], ["Fe", "4d", 0, 0.5, 0.25], ["Si", "4e", 0, 0, 0.3821]], "relaxed_in": "r²SCAN", "starting_structure": "a calculated one from the Materials Project", "slab": {"atoms": 30, "thickness_A": 11.1, "surface_cell": {"a": 3.96, "b": 11.25, "gamma": 90.0}}}, "values": {"surface_energy_J_per_m2": 1.81, "work_function_eV": 2.98, "tensile_surface_stress_averaged_over_directions_N_per_m": 0.2, "outer_atoms_move_out_from_slab_middle_A": {"Nd": -0.2}, "moment_within_spheres_of_topmost_atoms_μB": {"Fe": 2.57}, "their_moment_within_spheres_in_the_crystal_μB": {"Fe": 2.66}}, "ground_state": {"method": "r²SCAN", "program": "our DFT code", "energy_above_hull_meV_per_atom": 0, "magnetic_order_without_4f_moments": "ferromagnetic"}, "notes_on_the_results": {"notes": ["Another cut of this face gives 1.8 J/m², as the mean of its two sides."]}, "run_times": {"this_property": ["The learned potential PET-OMat, first guess at the structure, which DFT may not use (5 atoms): 12 s on 4 vCPUs (AMD EPYC).", "The learned potential PET-OMat, screening and relaxations of candidate slabs, 3 runs (at most 96 atoms): from 33 s (1 face) to 2.5 min (13 faces) on 16 vCPUs (AMD EPYC), summing to 4.0 min.", "Our DFT code, r²SCAN relaxation in a fixed cell, 5 runs (spin-polarised, cell with vacuum): from 34 s (15 atoms, 100 k-points, 5 steps) to 2.6 min (30 atoms, 40 k-points, 6 steps) on 16 vCPUs (AMD EPYC), summing to 7.2 min.", "Our DFT code, r²SCAN single point, 9 runs (spin-polarised): from 20 s (10 atoms, 1,300 k-points) to 2.6 min (30 atoms, 70 k-points, cell with vacuum) on 16 vCPUs (AMD EPYC), summing to 10 min.", "Our DFT code, r²SCAN single point (5 atoms, 2,450 k-points, spin-polarised): 1.9 min on 4 vCPUs (AMD EPYC).", "Together these used 5.9 vCPU-hours.", "These runs were for 5 cuts of its faces together."]}}